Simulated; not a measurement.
{"formula": "UB2O6", "space_group": "C2/c", "property": "spin–orbit splittings at the band edges", "method": {"name": "r²SCAN with spin–orbit coupling", "program": "dft", "known_error": "In our tests on 11 semiconductors with no atom heavier than tellurium, r²SCAN's split-off energies were typically 5% under the measured ones (in Carrier and Wei, arXiv:cond-mat/0403409), while its gaps are usually too narrow, and its spin splittings have had only one test against measurement (Sakano et al., arXiv:1205.3005)."}, "notes": ["The bands, and so the gap, were made self-consistent with spin–orbit coupling, with no atom moved.", "The crystal has an inversion, which with time reversal keeps every level twofold, so no band's spins are split.", "Coordinates of k are in the reciprocal axes of the conventional cell.", "The remaining notes are on the crystal's structure and ground state.", "Where empty 5f levels set the gap, that in r²SCAN+rVV10 can be far narrower than a hybrid functional's, and we haven't tested it against measurement.", "With spin–orbit coupling a gap in r²SCAN+rVV10 is usually too narrow, so it needn't be nearer the real one than the gap without."], "values": {"r²SCAN_gap_without_the_coupling_eV": 2.77, "r²SCAN_gap_with_the_coupling_eV": 2.4, "valence_top_at": "Γ", "conduction_bottom_at": "near k = (0.02, 0.23, −0.15)", "valence_spin_splitting_meV": 0, "valence_spin_splitting_coefficient_α_eV_Å": 0, "conduction_spin_splitting_meV": 0, "conduction_spin_splitting_coefficient_α_eV_Å": 0}, "structure": {"cell": {"a": 12.511, "b": 4.169, "c": 10.215, "beta": 122.77}, "sites": [["U", "4e", 0, 0.2255, 0.25], ["B", "8f", 0.1998, 0.3682, 0.7511], ["O", "8f", 0.0913, 0.2307, 0.4565], ["O", "8f", 0.1046, 0.2586, 0.7608], ["O", "8f", 0.1994, 0.3021, 0.233]], "relaxed_in": "r²SCAN+rVV10", "starting_structure": "a measured one from the Crystallography Open Database"}, "ground_state": {"method": "r²SCAN+rVV10", "program": "dft", "energy_above_hull_meV_per_atom": 0, "magnetic_order": "none"}, "notes_on_the_results": {"notes": ["Without the coupling, neither edge is a threefold level that lies clear of the other bands, so no split-off energy is given."]}, "run_times": {"this_property": ["r²SCAN single point (18 atoms, 48 k-points): 14 s on 4 vCPUs (AMD EPYC).", "r²SCAN single point (18 atoms, 180 k-points): 10 s on 16 vCPUs (AMD EPYC).", "r²SCAN single point with band energies (18 atoms, 48 k-points, bands at 90 k-points): 10 s on 16 vCPUs (AMD EPYC).", "r²SCAN single point with band energies (18 atoms, 48 k-points, bands at 28 k-points): 16 s on 4 vCPUs (AMD EPYC).", "r²SCAN+SOC single point with band energies (18 atoms, 48 k-points, with a search for the band edges over many further k-points): 4.5 min on 16 vCPUs (AMD EPYC).", "Together these used 79 vCPU-minutes."]}}